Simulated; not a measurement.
{"formula": "Ni7Cu", "space_group": "Fm-3m", "property": "relaxed structure and formation energy", "method": {"name": "r²SCAN", "program": "dft", "known_error": "On magnetic metals in our tests, it missed measured formation enthalpies by 0.08 eV per atom and volumes by 2% on average. Its competing phases and elements may have used one too. Put on one zero, their energies agreed within 0.13 meV per atom in nine of ten, but about one magnetic run in fifty ended in another state."}, "notes": ["A learned potential took the relaxation's first steps, and DFT finished it. No distortion of lower symmetry was looked for, except any that an order of spins or orbitals brings, so the crystal may be unstable against one.", "The hull is built from a list of measured and predicted phases of these elements, in the same method. Most of those were relaxed by a learned potential and then loosely by DFT, which in a few left the potential's cell as it was.", "In our tests the cohesive energies of 22 transition metals missed by 0.4 eV per atom on average, and a compound carries its elements' errors in proportion.", "The states at the Fermi level are averaged over about 0.1 eV.", "A label such as Ni1 counts that element's sites, in the structure's order.", "The formation energy is relative to ferromagnetic fcc Ni and fcc Cu.", "Our list of phases has no other structure of this formula, so none was compared.", "r²SCAN can give a metal moments that are too large, or that the real one lacks, and can choose the wrong order."], "structure": {"cell": {"a": 6.974}, "sites": [["Ni", "4a", 0, 0, 0], ["Ni", "24d", 0, 0.25, 0.25], ["Cu", "4b", 0.5, 0.5, 0.5]], "relaxed_in": "r²SCAN", "before_relaxation": {"source": "a calculated one from the Alexandria database", "space_group": "Fm-3m", "cell": {"a": 7.061}, "sites": [["Ni", "4a", 0, 0, 0], ["Ni", "24d", 0, 0.25, 0.25], ["Cu", "4b", 0.5, 0.5, 0.5]]}}, "values": {"formation_energy_eV_per_atom": 0.028, "energy_above_hull_meV_per_atom": 28, "cohesive_energy_eV_per_atom": 4.53, "band_gap_eV": 0.0, "states_at_fermi_level_per_eV_per_atom": 1.11, "unenhanced_sommerfeld_coefficient_mJ_per_K2_per_mol_of_atoms": 2.62, "density_g_per_cm3": 9.29, "volume_Å3_per_atom": 10.6, "magnetic_order": "ferromagnetic", "kind_of_order_is_decided_in_this_method": true, "net_moment_μB_per_formula_unit": 4.68, "dimensions_of_bonding": 3, "is_polar": false, "nearest_neighbours_Å": {"Ni–Cu": 2.47, "Ni–Ni": 2.47}, "neighbours": {"Ni1": "12 Ni at 2.47 Å [cuboctahedron]", "Ni2": "10 Ni at 2.47 Å and 2 Cu at 2.47 Å [cuboctahedron]", "Cu": "12 Ni at 2.47 Å [cuboctahedron]"}, "lowest_mixture_of_other_formulas": [{"formula": "Ni", "share_of_atoms": 0.875}, {"formula": "Cu", "share_of_atoms": 0.125}], "energy_above_that_mixture_meV_per_atom": 28}, "notes_on_the_results": {"notes": ["The relaxed crystal is itself among the listed phases, one built by analogy with a form of Pt₇Cu."]}, "run_times": {"relaxation_and_ground_state": ["The learned potential PET-OMat, first guess at the structure, which DFT may not use (8 atoms): 12 s on 4 vCPUs (AMD EPYC).", "r²SCAN single point, 5 runs: from 6 s (8 atoms, 8×8×8 k-mesh, light settings) to 69 s (16 atoms, 256 k-points, spin-polarised, light settings) on 4 vCPUs (AMD EPYC), summing to 1.8 min.", "r²SCAN single point, 2 runs (16 atoms, spin-polarised): 20 s (256 k-points, light settings) and 31 s (500 k-points) on 16 vCPUs (AMD EPYC).", "r²SCAN relaxation (8 atoms, 432 k-points, spin-polarised, 5 steps): 14 s on 4 vCPUs (AMD EPYC).", "r²SCAN relaxation (16 atoms, 256 k-points, spin-polarised, 6 steps): 33 s on 16 vCPUs (AMD EPYC).", "r²SCAN single point, 4 runs (8 atoms, 8×8×8 k-mesh, spin-polarised, light settings): 20 s to 4.5 min each on 4 vCPUs (AMD EPYC), summing to 8.1 min.", "r²SCAN single point, 3 runs (16 atoms, 256 k-points, spin-polarised, light settings): 64 s to 3.8 min each on 16 vCPUs (AMD EPYC), summing to 5.9 min.", "r²SCAN relaxation (16 atoms, 500 k-points, spin-polarised, 4 steps): 4.9 min on 16 vCPUs (AMD EPYC).", "r²SCAN single point with band energies (8 atoms, 1,024 k-points, bands at 96 k-points, spin-polarised): 17 s on 4 vCPUs (AMD EPYC).", "Together these used 4.0 vCPU-hours."]}}